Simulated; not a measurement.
{"material": "amorphous HfTiO₄ on GaN", "family": "amorphous insulators on GaN and silicon carbide", "design": {"channel": "GaN", "host": "Ti", "guest": "Hf", "share": 0.5, "nitrogen": 0}, "what": "one periodic stack of amorphous HfTiO₄ and GaN(0001), with two interfaces", "formula": "Ga120Hf18Ti18H18N120O81", "method": "Quenched from the melt with the learned potential PET-MAD, and partly relaxed in r²SCAN with the channel's inner planes held. The barriers use this stack's line-up, HSE06 edges for the channel, and dielectric-dependent PBE0 edges for the vibrating glass. The channel is two mirrored halves, whose backs are capped with hydrogen and face each other across a gap.", "check_against_measurements": {"summary": "Barriers for holes were compared with 18 photoemission values from three groups, mostly of simple oxides on GaN. A change of insulator within one group's values was 0.63 eV off, against 1.03 eV for predicting no change, but among the metal oxides alone it was hardly better than predicting no change. Barriers for electrons failed the same check (1.6 eV off, no better than no change), and oxynitrides, the interface's own dipole and the other properties are unchecked.", "properties": {"barrier for holes": {"bar": "missed, with an error in a change of 0.63 eV, where 0.5 was allowed and predicting no change gives 1.03", "least_change_taken_as_resolved": "0.65 eV"}}, "failed": {"barrier for electrons": "an error in a change of 1.63 eV, against a bar of 0.50 and 1.60 for predicting no change"}}, "known_limit": "Against 12 measured cases on GaN and SiC, ten of this method's conduction edges were within about 0.8 eV, as often high as low. MgO's was about 3 eV too low, and that of an oxide of Al and Ti 1.5 eV too high. So a change in the barrier for electrons between insulators was no better than predicting none.", "caveats": ["By our own rule, a cell is partly crystallised if its cations' strongest Bragg peak is over half a perfect crystal's. Glassy ones have 0.15 to 0.4 of it, and some lie between.", "The hybrid's gaps of these glasses can miss those of real films by about 2 eV either way. Silica's is 9.9 eV against a measured 8.9 (Afanas'ev and Stesmans, 2000), and MgO's barriers on GaN are 2.3 eV for holes and 0.1 for electrons, against a measured 1.2 and 2.8 (Supardan and colleagues, 2019)."], "against_photoemission": "This very pair wasn't compared. In the check's HfO₂ on GaN, the barrier for holes is 0.31 eV above the median of 2 series of measurements (whose values span 1.3 eV). In the check's TiO₂ on GaN, the insulator's conduction edge over the channel's valence edge is 0.53 eV above one group's measured value, and the barrier for holes is 0.34 eV above one group's measured value. This design may miss by another amount.", "quench_ps": 13.8, "partly_crystallised": false, "strongest_bragg_peak_of_the_cations": 0.339, "barriers_ev": {"electrons": 0.87, "holes": 1.11}, "r2scan_gap_at_one_k_point_ev": 2.417, "largest_force_left_ev_angstrom": 0.104, "structure_from_learned_potential": {"lattice_angstrom": [[9.567, 5.524, 0.0], [-9.567, 5.524, 0.0], [0.0, 0.0, 44.731]], "sites_fractional": [["Ga", 0.0024, 0.5056, 0.6276], ["Ga", 0.1677, 0.8346, 0.6274], ["Ga", 0.0013, 0.9996, 0.6233], ["Ga", 0.1686, 0.3392, 0.6259], ["Ga", 0.3337, 0.6698, 0.6279], ["Ga", 0.3353, 0.1681, 0.6263], ["Ga", 0.5031, 0.5009, 0.6271], ["Ga", 0.6687, 0.8353, 0.6258], ["Ga", 0.5055, 0.0041, 0.6291], ["Ga", 0.6695, 0.3356, 0.6295], ["Ga", 0.8351, 0.669, 0.6259], ["Ga", 0.8402, 0.1698, 0.6266], ["N", 0.1688, 0.6699, 0.6126], ["N", 0.3371, 0.0004, 0.6135], ["N", 0.1683, 0.1708, 0.6125], ["N", 0.3384, 0.5055, 0.6132], ["N", 0.5017, 0.8359, 0.6133], ["N", 0.5025, 0.3321, 0.6131], ["N", 0.6678, 0.6693, 0.6122], ["N", 0.8355, 0.002, 0.6114], ["N", 0.6717, 0.1703, 0.6144], ["N", 0.8335, 0.4999, 0.613], ["N", 0.0024, 0.8332, 0.6116], ["N", 0.0008, 0.3388, 0.6124], ["Ga", 0.1669, 0.667, 0.5693], ["Ga", 0.3341, 0.9995, 0.5696], ["Ga", 0.1674, 0.1678, 0.5687], ["Ga", 0.3347, 0.5016, 0.5694], ["Ga", 0.4998, 0.8338, 0.5696], ["Ga", 0.5011, 0.3332, 0.5694], ["Ga", 0.6667, 0.667, 0.5689], ["Ga", 0.833, 0.0002, 0.5683], ["Ga", 0.667, 0.1674, 0.5701], ["Ga", 0.8331, 0.4992, 0.5695], ["Ga", 0.0004, 0.8324, 0.5684], ["Ga", 0.9998, 0.3344, 0.569], ["N", 0.0, 0.5, 0.5549], ["N", 0.1667, 0.8333, 0.5549], ["N", 0.0, 0.0, 0.5549], ["N", 0.1667, 0.3333, 0.5549], ["N", 0.3333, 0.6667, 0.5549], ["N", 0.3333, 0.1667, 0.5549], ["N", 0.5, 0.5, 0.5549], ["N", 0.6667, 0.8333, 0.5549], ["N", 0.5, 0.0, 0.5549], ["N", 0.6667, 0.3333, 0.5549], ["N", 0.8333, 0.6667, 0.5549], ["N", 0.8333, 0.1667, 0.5549], ["Ga", 0.0, 0.5, 0.5111], ["Ga", 0.1667, 0.8333, 0.5111], ["Ga", 0.0, 0.0, 0.5111], ["Ga", 0.1667, 0.3333, 0.5111], ["Ga", 0.3333, 0.6667, 0.5111], ["Ga", 0.3333, 0.1667, 0.5111], ["Ga", 0.5, 0.5, 0.5111], ["Ga", 0.6667, 0.8333, 0.5111], ["Ga", 0.5, 0.0, 0.5111], ["Ga", 0.6667, 0.3333, 0.5111], ["Ga", 0.8333, 0.6667, 0.5111], ["Ga", 0.8333, 0.1667, 0.5111], ["N", 0.1667, 0.6667, 0.4968], ["N", 0.3333, 1.0, 0.4968], ["N", 0.1667, 0.1667, 0.4968], ["N", 0.3333, 0.5, 0.4968], ["N", 0.5, 0.8333, 0.4968], ["N", 0.5, 0.3333, 0.4968], ["N", 0.6667, 0.6667, 0.4968], ["N", 0.8333, 1.0, 0.4968], ["N", 0.6667, 0.1667, 0.4968], ["N", 0.8333, 0.5, 0.4968], ["N", 0.0, 0.8333, 0.4968], ["N", 1.0, 0.3333, 0.4968], ["Ga", 0.1667, 0.6667, 0.4531], ["Ga", 0.3333, 1.0, 0.4531], ["Ga", 0.1667, 0.1667, 0.4531], ["Ga", 0.3333, 0.5, 0.4531], ["Ga", 0.5, 0.8333, 0.4531], ["Ga", 0.5, 0.3333, 0.4531], ["Ga", 0.6667, 0.6667, 0.4531], ["Ga", 0.8333, 1.0, 0.4531], ["Ga", 0.6667, 0.1667, 0.4531], ["Ga", 0.8333, 0.5, 0.4531], ["Ga", 0.0, 0.8333, 0.4531], ["Ga", 1.0, 0.3333, 0.4531], ["N", 0.0, 0.5, 0.4388], ["N", 0.1667, 0.8333, 0.4388], ["N", 0.0, 0.0, 0.4388], ["N", 0.1667, 0.3333, 0.4388], ["N", 0.3333, 0.6667, 0.4388], ["N", 0.3333, 0.1667, 0.4388], ["N", 0.5, 0.5, 0.4388], ["N", 0.6667, 0.8333, 0.4388], ["N", 0.5, 0.0, 0.4388], ["N", 0.6667, 0.3333, 0.4388], ["N", 0.8333, 0.6667, 0.4388], ["N", 0.8333, 0.1667, 0.4388], ["Ga", 0.0, 0.5, 0.395], ["Ga", 0.1667, 0.8333, 0.395], ["Ga", 0.0, 0.0, 0.395], ["Ga", 0.1667, 0.3333, 0.395], ["Ga", 0.3333, 0.6667, 0.395], ["Ga", 0.3333, 0.1667, 0.395], ["Ga", 0.5, 0.5, 0.395], ["Ga", 0.6667, 0.8333, 0.395], ["Ga", 0.5, 0.0, 0.395], ["Ga", 0.6667, 0.3333, 0.395], ["Ga", 0.8333, 0.6667, 0.395], ["Ga", 0.8333, 0.1667, 0.395], ["N", 0.1667, 0.6667, 0.3807], ["N", 0.3333, 1.0, 0.3807], ["N", 0.1667, 0.1667, 0.3807], ["N", 0.3333, 0.5, 0.3807], ["N", 0.5, 0.8333, 0.3807], ["N", 0.5, 0.3333, 0.3807], ["N", 0.6667, 0.6667, 0.3807], ["N", 0.8333, 1.0, 0.3807], ["N", 0.6667, 0.1667, 0.3807], ["N", 0.8333, 0.5, 0.3807], ["N", 0.0, 0.8333, 0.3807], ["N", 1.0, 0.3333, 0.3807], ["H", 0.3333, 1.0, 0.3579], ["H", 0.1667, 0.1667, 0.3579], ["H", 0.3333, 0.5, 0.3579], ["H", 0.5, 0.8333, 0.3579], ["H", 0.6667, 0.6667, 0.3579], ["H", 0.6667, 0.1667, 0.3579], ["H", 0.8333, 0.5, 0.3579], ["H", 0.0, 0.8333, 0.3579], ["H", 1.0, 0.3333, 0.3579], ["Ga", 0.9979, 0.4947, 0.0001], ["Ga", 0.1666, 0.8254, 0.9995], ["Ga", 0.0008, 0.9992, 0.0004], ["Ga", 0.1653, 0.3329, 0.9994], ["Ga", 0.333, 0.6639, 0.0009], ["Ga", 0.332, 0.1643, 0.0004], ["Ga", 0.5024, 0.4983, 0.001], ["Ga", 0.6679, 0.8327, 0.0008], ["Ga", 0.4959, 0.9988, 0.0002], ["Ga", 0.6658, 0.3324, 0.0013], ["Ga", 0.8363, 0.6683, 0.9988], ["Ga", 0.8278, 0.1624, 0.001], ["N", 0.1644, 0.6584, 0.0149], ["N", 0.3288, 0.995, 0.0144], ["N", 0.1664, 0.1674, 0.0138], ["N", 0.3342, 0.4971, 0.0142], ["N", 0.5002, 0.8334, 0.0142], ["N", 0.4991, 0.3313, 0.0149], ["N", 0.6696, 0.667, 0.0146], ["N", 0.8329, 0.9994, 0.0147], ["N", 0.6621, 0.1646, 0.0151], ["N", 0.8342, 0.5014, 0.0141], ["N", 0.0028, 0.8312, 0.0138], ["N", 0.997, 0.328, 0.0144], ["Ga", 0.1662, 0.6655, 0.0582], ["Ga", 0.3326, 0.9991, 0.0579], ["Ga", 0.1667, 0.167, 0.0577], ["Ga", 0.3333, 0.4994, 0.0579], ["Ga", 0.5003, 0.8336, 0.0579], ["Ga", 0.4999, 0.3331, 0.0582], ["Ga", 0.6676, 0.6669, 0.0581], ["Ga", 0.8334, 0.0, 0.0582], ["Ga", 0.6659, 0.1663, 0.0584], ["Ga", 0.8339, 0.5008, 0.0578], ["Ga", 0.0005, 0.8327, 0.0576], ["Ga", 0.9998, 0.3327, 0.058], ["N", 0.0, 0.5, 0.0724], ["N", 0.1667, 0.8333, 0.0724], ["N", 0.0, 0.0, 0.0724], ["N", 0.1667, 0.3333, 0.0724], ["N", 0.3333, 0.6667, 0.0724], ["N", 0.3333, 0.1667, 0.0724], ["N", 0.5, 0.5, 0.0724], ["N", 0.6667, 0.8333, 0.0724], ["N", 0.5, 0.0, 0.0724], ["N", 0.6667, 0.3333, 0.0724], ["N", 0.8333, 0.6667, 0.0724], ["N", 0.8333, 0.1667, 0.0724], ["Ga", 0.0, 0.5, 0.1161], ["Ga", 0.1667, 0.8333, 0.1161], ["Ga", 0.0, 0.0, 0.1161], ["Ga", 0.1667, 0.3333, 0.1161], ["Ga", 0.3333, 0.6667, 0.1161], ["Ga", 0.3333, 0.1667, 0.1161], ["Ga", 0.5, 0.5, 0.1161], ["Ga", 0.6667, 0.8333, 0.1161], ["Ga", 0.5, 0.0, 0.1161], ["Ga", 0.6667, 0.3333, 0.1161], ["Ga", 0.8333, 0.6667, 0.1161], ["Ga", 0.8333, 0.1667, 0.1161], ["N", 0.1667, 0.6667, 0.1304], ["N", 0.3333, 1.0, 0.1304], ["N", 0.1667, 0.1667, 0.1304], ["N", 0.3333, 0.5, 0.1304], ["N", 0.5, 0.8333, 0.1304], ["N", 0.5, 0.3333, 0.1304], ["N", 0.6667, 0.6667, 0.1304], ["N", 0.8333, 1.0, 0.1304], ["N", 0.6667, 0.1667, 0.1304], ["N", 0.8333, 0.5, 0.1304], ["N", 0.0, 0.8333, 0.1304], ["N", 1.0, 0.3333, 0.1304], ["Ga", 0.1667, 0.6667, 0.1742], ["Ga", 0.3333, 1.0, 0.1742], ["Ga", 0.1667, 0.1667, 0.1742], ["Ga", 0.3333, 0.5, 0.1742], ["Ga", 0.5, 0.8333, 0.1742], ["Ga", 0.5, 0.3333, 0.1742], ["Ga", 0.6667, 0.6667, 0.1742], ["Ga", 0.8333, 1.0, 0.1742], ["Ga", 0.6667, 0.1667, 0.1742], ["Ga", 0.8333, 0.5, 0.1742], ["Ga", 0.0, 0.8333, 0.1742], ["Ga", 1.0, 0.3333, 0.1742], ["N", 0.0, 0.5, 0.1885], ["N", 0.1667, 0.8333, 0.1885], ["N", 0.0, 0.0, 0.1885], ["N", 0.1667, 0.3333, 0.1885], ["N", 0.3333, 0.6667, 0.1885], ["N", 0.3333, 0.1667, 0.1885], ["N", 0.5, 0.5, 0.1885], ["N", 0.6667, 0.8333, 0.1885], ["N", 0.5, 0.0, 0.1885], ["N", 0.6667, 0.3333, 0.1885], ["N", 0.8333, 0.6667, 0.1885], ["N", 0.8333, 0.1667, 0.1885], ["Ga", 0.0, 0.5, 0.2322], ["Ga", 0.1667, 0.8333, 0.2322], ["Ga", 0.0, 0.0, 0.2322], ["Ga", 0.1667, 0.3333, 0.2322], ["Ga", 0.3333, 0.6667, 0.2322], ["Ga", 0.3333, 0.1667, 0.2322], ["Ga", 0.5, 0.5, 0.2322], ["Ga", 0.6667, 0.8333, 0.2322], ["Ga", 0.5, 0.0, 0.2322], ["Ga", 0.6667, 0.3333, 0.2322], ["Ga", 0.8333, 0.6667, 0.2322], ["Ga", 0.8333, 0.1667, 0.2322], ["N", 0.1667, 0.6667, 0.2466], ["N", 0.3333, 1.0, 0.2466], ["N", 0.1667, 0.1667, 0.2466], ["N", 0.3333, 0.5, 0.2466], ["N", 0.5, 0.8333, 0.2466], ["N", 0.5, 0.3333, 0.2466], ["N", 0.6667, 0.6667, 0.2466], ["N", 0.8333, 1.0, 0.2466], ["N", 0.6667, 0.1667, 0.2466], ["N", 0.8333, 0.5, 0.2466], ["N", 0.0, 0.8333, 0.2466], ["N", 1.0, 0.3333, 0.2466], ["H", 0.3333, 1.0, 0.2694], ["H", 0.1667, 0.1667, 0.2694], ["H", 0.3333, 0.5, 0.2694], ["H", 0.5, 0.8333, 0.2694], ["H", 0.6667, 0.6667, 0.2694], ["H", 0.6667, 0.1667, 0.2694], ["H", 0.8333, 0.5, 0.2694], ["H", 0.0, 0.8333, 0.2694], ["H", 1.0, 0.3333, 0.2694], ["O", 0.1635, 0.3756, 0.6653], ["O", 0.3889, 0.3917, 0.736], ["O", 0.6351, 0.1971, 0.8004], ["Hf", 0.9254, 0.8926, 0.7985], ["O", 0.3022, 0.274, 0.8439], ["Ti", 0.4352, 0.9295, 0.8443], ["O", 0.5313, 0.5157, 0.9598], ["O", 0.2864, 0.9185, 0.9116], ["Hf", 0.4997, 0.6562, 0.9337], ["O", 0.637, 0.4281, 0.8507], ["O", 0.8792, 0.1002, 0.855], ["O", 0.2838, 0.1245, 0.8955], ["Hf", 0.8465, 0.8518, 0.9322], ["O", 0.845, 0.5524, 0.8056], ["Hf", 0.2263, 0.1984, 0.7466], ["O", 0.6615, 0.6496, 0.7156], ["Hf", 0.1451, 0.9317, 0.8747], ["O", 0.2666, 0.4921, 0.8559], ["Ti", 0.9068, 0.4234, 0.8102], ["O", 0.8246, 0.7744, 0.7618], ["Ti", 0.6804, 0.7858, 0.7378], ["O", 0.787, 0.7416, 0.8265], ["O", 0.8312, 0.6729, 0.9563], ["O", 0.682, 0.3473, 0.6716], ["O", 0.0463, 0.7013, 0.7266], ["O", 0.6694, 0.8311, 0.9588], ["O", 0.378, 0.8072, 0.8731], ["Ti", 0.539, 0.1299, 0.7666], ["O", 0.9013, 0.2548, 0.7954], ["O", 0.7796, 0.1511, 0.9603], ["O", 0.0784, 0.5195, 0.8221], ["O", 0.5557, 0.8369, 0.7218], ["O", 0.1488, 0.8421, 0.6692], ["Ti", 0.6858, 0.5586, 0.8201], ["Hf", 0.4248, 0.7662, 0.7868], ["Hf", 0.8767, 0.6174, 0.7589], ["O", 0.9841, 0.9496, 0.8963], ["O", 0.8343, 0.9801, 0.7252], ["O", 0.3431, 0.1618, 0.9601], ["Hf", 0.7452, 0.1083, 0.8238], ["O", 0.9884, 0.9723, 0.6656], ["Ti", 0.4543, 0.8539, 0.6924], ["O", 0.796, 0.4325, 0.9077], ["O", 0.1811, 0.5937, 0.9091], ["O", 0.1957, 0.0114, 0.7259], ["Ti", 0.469, 0.4864, 0.7692], ["Ti", 0.8481, 0.9966, 0.6835], ["O", 0.352, 0.4817, 0.9126], ["Hf", 0.3396, 0.3211, 0.8872], ["O", 0.3269, 0.7053, 0.6686], ["Ti", 0.1591, 0.0094, 0.6856], ["O", 0.6702, 0.6641, 0.9121], ["O", 0.2994, 0.5258, 0.7874], ["Hf", 0.2227, 0.8709, 0.7532], ["Hf", 0.2506, 0.1149, 0.813], ["O", 0.3074, 0.8436, 0.713], ["O", 0.3057, 0.7604, 0.8214], ["Hf", 0.6789, 0.4995, 0.9329], ["Ti", 0.831, 0.3211, 0.9376], ["O", 0.0722, 0.9771, 0.8354], ["Hf", 0.133, 0.4941, 0.7593], ["Ti", 0.3185, 0.4382, 0.8229], ["O", 0.679, 0.3477, 0.9598], ["Ti", 0.1455, 0.406, 0.9222], ["O", 0.093, 0.0798, 0.7816], ["Ti", 0.6808, 0.53, 0.6878], ["O", 0.5978, 0.0975, 0.8571], ["O", 0.0981, 0.2931, 0.7511], ["O", 0.8129, 0.9956, 0.7899], ["O", 0.3027, 0.1381, 0.6669], ["O", 0.7887, 0.9948, 0.9139], ["O", 0.1386, 0.2539, 0.898], ["O", 0.531, 0.0128, 0.6704], ["O", 0.3183, 0.0116, 0.8421], ["O", 0.1577, 0.3543, 0.9583], ["Hf", 0.4202, 0.1155, 0.9273], ["O", 0.6901, 0.8663, 0.667], ["O", 0.0898, 0.7366, 0.8685], ["O", 0.5194, 0.3282, 0.9065], ["O", 0.967, 0.4496, 0.9593], ["O", 0.4834, 0.9959, 0.9583], ["O", 0.5443, 0.6897, 0.7681], ["O", 0.6384, 0.503, 0.7768], ["O", 0.117, 0.1741, 0.7062], ["O", 0.0213, 0.5468, 0.6682], ["O", 0.1757, 0.775, 0.9603], ["O", 0.5672, 0.9153, 0.8176], ["O", 0.5276, 0.4869, 0.6668], ["O", 0.7741, 0.4819, 0.723], ["Hf", 0.6774, 0.2998, 0.8736], ["Ti", 0.0811, 0.3234, 0.6998], ["O", 0.8814, 0.1602, 0.6674], ["O", 0.6296, 0.1507, 0.9138], ["O", 0.0518, 0.8057, 0.7802], ["O", 0.5013, 0.543, 0.8202], ["O", 0.6976, 0.1349, 0.7468], ["Ti", 0.1379, 0.6738, 0.694], ["Hf", 0.8793, 0.1457, 0.7562], ["Hf", 0.1968, 0.6399, 0.8584], ["O", 0.3311, 0.0811, 0.7752], ["O", 0.3276, 0.3108, 0.7893], ["O", 0.8271, 0.3229, 0.8459], ["O", 0.9781, 0.9772, 0.9605], ["O", 0.498, 0.8323, 0.9191], ["O", 0.5407, 0.2271, 0.7333], ["Hf", 0.7197, 0.2878, 0.7119], ["O", 0.4364, 0.935, 0.767], ["O", 0.9449, 0.2838, 0.9109], ["O", 0.8195, 0.6547, 0.6665], ["O", 0.1625, 0.5181, 0.7154], ["Ti", 0.2802, 0.7648, 0.9317], ["Ti", 0.6346, 0.002, 0.9336], ["Ti", 0.9451, 0.1126, 0.8909], ["O", 0.349, 0.6648, 0.9597], ["O", 0.2415, 0.6989, 0.7639], ["O", 0.9058, 0.2826, 0.7168], ["O", 0.9488, 0.4758, 0.7667]]}, "structure_after_r2scan": {"lattice_angstrom": [[9.567, 5.524, 0.0], [-9.567, 5.524, 0.0], [0.0, 0.0, 44.731]], "sites_fractional": [["Ga", 0.0019, 0.5059, 0.6286], ["Ga", 0.1656, 0.8362, 0.6282], ["Ga", 0.999, 0.0016, 0.6245], ["Ga", 0.1656, 0.3377, 0.6263], ["Ga", 0.3322, 0.6704, 0.6276], ["Ga", 0.334, 0.168, 0.6258], ["Ga", 0.5025, 0.5007, 0.6277], ["Ga", 0.6668, 0.8334, 0.6248], ["Ga", 0.5025, 0.0026, 0.6281], ["Ga", 0.6685, 0.3355, 0.6292], ["Ga", 0.8333, 0.6683, 0.6261], ["Ga", 0.8321, 0.1683, 0.6265], ["N", 0.1669, 0.671, 0.6129], ["N", 0.3341, 0.9999, 0.6133], ["N", 0.1667, 0.1706, 0.6125], ["N", 0.3363, 0.5044, 0.6138], ["N", 0.5001, 0.8352, 0.6127], ["N", 0.5016, 0.3329, 0.6132], ["N", 0.6665, 0.6671, 0.6119], ["N", 0.8339, 0.0029, 0.6115], ["N", 0.6665, 0.1698, 0.6134], ["N", 0.8337, 0.5005, 0.6132], ["N", 0.0004, 0.8353, 0.6124], ["N", 0.9975, 0.3373, 0.613], ["Ga", 0.1664, 0.6672, 0.5696], ["Ga", 0.3334, 0.9992, 0.5696], ["Ga", 0.1669, 0.1676, 0.5689], ["Ga", 0.3345, 0.5013, 0.5697], ["Ga", 0.4995, 0.8336, 0.5693], ["Ga", 0.501, 0.3335, 0.5695], ["Ga", 0.6666, 0.6664, 0.5689], ["Ga", 0.8333, 0.0006, 0.5685], ["Ga", 0.6663, 0.1674, 0.5697], ["Ga", 0.8334, 0.4993, 0.5697], ["Ga", 0.0003, 0.833, 0.569], ["Ga", 0.9992, 0.3343, 0.5695], ["N", 0.0, 0.5, 0.5549], ["N", 0.1667, 0.8333, 0.5549], ["N", 0.0, 0.0, 0.5549], ["N", 0.1667, 0.3333, 0.5549], ["N", 0.3333, 0.6667, 0.5549], ["N", 0.3333, 0.1667, 0.5549], ["N", 0.5, 0.5, 0.5549], ["N", 0.6667, 0.8333, 0.5549], ["N", 0.5, 0.0, 0.5549], ["N", 0.6667, 0.3333, 0.5549], ["N", 0.8333, 0.6667, 0.5549], ["N", 0.8333, 0.1667, 0.5549], ["Ga", 0.0, 0.5, 0.5111], ["Ga", 0.1667, 0.8333, 0.5111], ["Ga", 0.0, 0.0, 0.5111], ["Ga", 0.1667, 0.3333, 0.5111], ["Ga", 0.3333, 0.6667, 0.5111], ["Ga", 0.3333, 0.1667, 0.5111], ["Ga", 0.5, 0.5, 0.5111], ["Ga", 0.6667, 0.8333, 0.5111], ["Ga", 0.5, 0.0, 0.5111], ["Ga", 0.6667, 0.3333, 0.5111], ["Ga", 0.8333, 0.6667, 0.5111], ["Ga", 0.8333, 0.1667, 0.5111], ["N", 0.1667, 0.6667, 0.4968], ["N", 0.3333, 1.0, 0.4968], ["N", 0.1667, 0.1667, 0.4968], ["N", 0.3333, 0.5, 0.4968], ["N", 0.5, 0.8333, 0.4968], ["N", 0.5, 0.3333, 0.4968], ["N", 0.6667, 0.6667, 0.4968], ["N", 0.8333, 1.0, 0.4968], ["N", 0.6667, 0.1667, 0.4968], ["N", 0.8333, 0.5, 0.4968], ["N", 0.0, 0.8333, 0.4968], ["N", 1.0, 0.3333, 0.4968], ["Ga", 0.1667, 0.6667, 0.4531], ["Ga", 0.3333, 1.0, 0.4531], ["Ga", 0.1667, 0.1667, 0.4531], ["Ga", 0.3333, 0.5, 0.4531], ["Ga", 0.5, 0.8333, 0.4531], ["Ga", 0.5, 0.3333, 0.4531], ["Ga", 0.6667, 0.6667, 0.4531], ["Ga", 0.8333, 1.0, 0.4531], ["Ga", 0.6667, 0.1667, 0.4531], ["Ga", 0.8333, 0.5, 0.4531], ["Ga", 0.0, 0.8333, 0.4531], ["Ga", 1.0, 0.3333, 0.4531], ["N", 0.0, 0.5, 0.4388], ["N", 0.1667, 0.8333, 0.4388], ["N", 0.0, 0.0, 0.4388], ["N", 0.1667, 0.3333, 0.4388], ["N", 0.3333, 0.6667, 0.4388], ["N", 0.3333, 0.1667, 0.4388], ["N", 0.5, 0.5, 0.4388], ["N", 0.6667, 0.8333, 0.4388], ["N", 0.5, 0.0, 0.4388], ["N", 0.6667, 0.3333, 0.4388], ["N", 0.8333, 0.6667, 0.4388], ["N", 0.8333, 0.1667, 0.4388], ["Ga", 0.0, 0.5, 0.395], ["Ga", 0.1667, 0.8333, 0.395], ["Ga", 0.0, 0.0, 0.395], ["Ga", 0.1667, 0.3333, 0.395], ["Ga", 0.3333, 0.6667, 0.395], ["Ga", 0.3333, 0.1667, 0.395], ["Ga", 0.5, 0.5, 0.395], ["Ga", 0.6667, 0.8333, 0.395], ["Ga", 0.5, 0.0, 0.395], ["Ga", 0.6667, 0.3333, 0.395], ["Ga", 0.8333, 0.6667, 0.395], ["Ga", 0.8333, 0.1667, 0.395], ["N", 0.1667, 0.6667, 0.3807], ["N", 0.3333, 1.0, 0.3807], ["N", 0.1667, 0.1667, 0.3807], ["N", 0.3333, 0.5, 0.3807], ["N", 0.5, 0.8333, 0.3807], ["N", 0.5, 0.3333, 0.3807], ["N", 0.6667, 0.6667, 0.3807], ["N", 0.8333, 1.0, 0.3807], ["N", 0.6667, 0.1667, 0.3807], ["N", 0.8333, 0.5, 0.3807], ["N", 0.0, 0.8333, 0.3807], ["N", 1.0, 0.3333, 0.3807], ["H", 0.3333, 1.0, 0.3579], ["H", 0.1667, 0.1667, 0.3579], ["H", 0.3333, 0.5, 0.3579], ["H", 0.5, 0.8333, 0.3579], ["H", 0.6667, 0.6667, 0.3579], ["H", 0.6667, 0.1667, 0.3579], ["H", 0.8333, 0.5, 0.3579], ["H", 0.0, 0.8333, 0.3579], ["H", 1.0, 0.3333, 0.3579], ["Ga", 0.9982, 0.4949, 0.0002], ["Ga", 0.1671, 0.8257, 0.9994], ["Ga", 0.001, 0.9989, 0.0003], ["Ga", 0.1654, 0.3331, 0.9993], ["Ga", 0.3333, 0.6639, 0.0009], ["Ga", 0.3328, 0.1645, 0.0004], ["Ga", 0.5028, 0.4983, 0.001], ["Ga", 0.6683, 0.8327, 0.0009], ["Ga", 0.4966, 0.9993, 0.0003], ["Ga", 0.6661, 0.3325, 0.0013], ["Ga", 0.8366, 0.6683, 0.9988], ["Ga", 0.8284, 0.1625, 0.0011], ["N", 0.165, 0.6588, 0.0148], ["N", 0.3293, 0.9951, 0.0144], ["N", 0.1668, 0.1675, 0.0136], ["N", 0.3345, 0.4971, 0.0141], ["N", 0.5007, 0.8336, 0.0142], ["N", 0.4997, 0.3315, 0.0149], ["N", 0.6701, 0.667, 0.0146], ["N", 0.8334, 0.9993, 0.0148], ["N", 0.6628, 0.165, 0.0152], ["N", 0.8346, 0.5014, 0.0141], ["N", 0.0033, 0.8313, 0.0137], ["N", 0.9973, 0.3282, 0.0144], ["Ga", 0.1663, 0.6656, 0.0582], ["Ga", 0.3326, 0.9991, 0.0579], ["Ga", 0.1667, 0.1671, 0.0576], ["Ga", 0.3334, 0.4994, 0.0579], ["Ga", 0.5003, 0.8338, 0.0579], ["Ga", 0.4999, 0.3331, 0.0583], ["Ga", 0.6677, 0.6669, 0.058], ["Ga", 0.8334, 0.0001, 0.0582], ["Ga", 0.6659, 0.1664, 0.0584], ["Ga", 0.8339, 0.5009, 0.0578], ["Ga", 0.0005, 0.8327, 0.0576], ["Ga", 0.9999, 0.3327, 0.058], ["N", 0.0, 0.5, 0.0724], ["N", 0.1667, 0.8333, 0.0724], ["N", 0.0, 0.0, 0.0724], ["N", 0.1667, 0.3333, 0.0724], ["N", 0.3333, 0.6667, 0.0724], ["N", 0.3333, 0.1667, 0.0724], ["N", 0.5, 0.5, 0.0724], ["N", 0.6667, 0.8333, 0.0724], ["N", 0.5, 0.0, 0.0724], ["N", 0.6667, 0.3333, 0.0724], ["N", 0.8333, 0.6667, 0.0724], ["N", 0.8333, 0.1667, 0.0724], ["Ga", 0.0, 0.5, 0.1161], ["Ga", 0.1667, 0.8333, 0.1161], ["Ga", 0.0, 0.0, 0.1161], ["Ga", 0.1667, 0.3333, 0.1161], ["Ga", 0.3333, 0.6667, 0.1161], ["Ga", 0.3333, 0.1667, 0.1161], ["Ga", 0.5, 0.5, 0.1161], ["Ga", 0.6667, 0.8333, 0.1161], ["Ga", 0.5, 0.0, 0.1161], ["Ga", 0.6667, 0.3333, 0.1161], ["Ga", 0.8333, 0.6667, 0.1161], ["Ga", 0.8333, 0.1667, 0.1161], ["N", 0.1667, 0.6667, 0.1304], ["N", 0.3333, 1.0, 0.1304], ["N", 0.1667, 0.1667, 0.1304], ["N", 0.3333, 0.5, 0.1304], ["N", 0.5, 0.8333, 0.1304], ["N", 0.5, 0.3333, 0.1304], ["N", 0.6667, 0.6667, 0.1304], ["N", 0.8333, 1.0, 0.1304], ["N", 0.6667, 0.1667, 0.1304], ["N", 0.8333, 0.5, 0.1304], ["N", 0.0, 0.8333, 0.1304], ["N", 1.0, 0.3333, 0.1304], ["Ga", 0.1667, 0.6667, 0.1742], ["Ga", 0.3333, 1.0, 0.1742], ["Ga", 0.1667, 0.1667, 0.1742], ["Ga", 0.3333, 0.5, 0.1742], ["Ga", 0.5, 0.8333, 0.1742], ["Ga", 0.5, 0.3333, 0.1742], ["Ga", 0.6667, 0.6667, 0.1742], ["Ga", 0.8333, 1.0, 0.1742], ["Ga", 0.6667, 0.1667, 0.1742], ["Ga", 0.8333, 0.5, 0.1742], ["Ga", 0.0, 0.8333, 0.1742], ["Ga", 1.0, 0.3333, 0.1742], ["N", 0.0, 0.5, 0.1885], ["N", 0.1667, 0.8333, 0.1885], ["N", 0.0, 0.0, 0.1885], ["N", 0.1667, 0.3333, 0.1885], ["N", 0.3333, 0.6667, 0.1885], ["N", 0.3333, 0.1667, 0.1885], ["N", 0.5, 0.5, 0.1885], ["N", 0.6667, 0.8333, 0.1885], ["N", 0.5, 0.0, 0.1885], ["N", 0.6667, 0.3333, 0.1885], ["N", 0.8333, 0.6667, 0.1885], ["N", 0.8333, 0.1667, 0.1885], ["Ga", 0.0, 0.5, 0.2322], ["Ga", 0.1667, 0.8333, 0.2322], ["Ga", 0.0, 0.0, 0.2322], ["Ga", 0.1667, 0.3333, 0.2322], ["Ga", 0.3333, 0.6667, 0.2322], ["Ga", 0.3333, 0.1667, 0.2322], ["Ga", 0.5, 0.5, 0.2322], ["Ga", 0.6667, 0.8333, 0.2322], ["Ga", 0.5, 0.0, 0.2322], ["Ga", 0.6667, 0.3333, 0.2322], ["Ga", 0.8333, 0.6667, 0.2322], ["Ga", 0.8333, 0.1667, 0.2322], ["N", 0.1667, 0.6667, 0.2466], ["N", 0.3333, 1.0, 0.2466], ["N", 0.1667, 0.1667, 0.2466], ["N", 0.3333, 0.5, 0.2466], ["N", 0.5, 0.8333, 0.2466], ["N", 0.5, 0.3333, 0.2466], ["N", 0.6667, 0.6667, 0.2466], ["N", 0.8333, 1.0, 0.2466], ["N", 0.6667, 0.1667, 0.2466], ["N", 0.8333, 0.5, 0.2466], ["N", 0.0, 0.8333, 0.2466], ["N", 1.0, 0.3333, 0.2466], ["H", 0.3333, 1.0, 0.2694], ["H", 0.1667, 0.1667, 0.2694], ["H", 0.3333, 0.5, 0.2694], ["H", 0.5, 0.8333, 0.2694], ["H", 0.6667, 0.6667, 0.2694], ["H", 0.6667, 0.1667, 0.2694], ["H", 0.8333, 0.5, 0.2694], ["H", 0.0, 0.8333, 0.2694], ["H", 1.0, 0.3333, 0.2694], ["O", 0.1492, 0.3621, 0.6658], ["O", 0.4086, 0.4017, 0.7366], ["O", 0.6543, 0.207, 0.7992], ["Hf", 0.9433, 0.9001, 0.7984], ["O", 0.3206, 0.2835, 0.8446], ["Ti", 0.4473, 0.9355, 0.8449], ["O", 0.5319, 0.5155, 0.9599], ["O", 0.2947, 0.9203, 0.9113], ["Hf", 0.5013, 0.6565, 0.9337], ["O", 0.6544, 0.4352, 0.8504], ["O", 0.8871, 0.1026, 0.8552], ["O", 0.2845, 0.125, 0.8966], ["Hf", 0.8479, 0.8519, 0.9322], ["O", 0.8606, 0.5598, 0.8048], ["Hf", 0.25, 0.2063, 0.7482], ["O", 0.6743, 0.65, 0.7171], ["Hf", 0.1514, 0.9343, 0.8748], ["O", 0.2788, 0.5006, 0.8555], ["Ti", 0.9175, 0.428, 0.8095], ["O", 0.8398, 0.7816, 0.7618], ["Ti", 0.6975, 0.7929, 0.7376], ["O", 0.8065, 0.7506, 0.8267], ["O", 0.8325, 0.6729, 0.9564], ["O", 0.6881, 0.3489, 0.6711], ["O", 0.0559, 0.7121, 0.727], ["O", 0.6706, 0.8309, 0.9589], ["O", 0.3887, 0.8079, 0.8727], ["Ti", 0.5594, 0.1365, 0.7652], ["O", 0.9155, 0.2607, 0.7952], ["O", 0.7825, 0.1516, 0.9604], ["O", 0.0938, 0.5255, 0.8195], ["O", 0.5845, 0.8536, 0.7185], ["O", 0.1469, 0.8478, 0.6701], ["Ti", 0.7037, 0.568, 0.8203], ["Hf", 0.4386, 0.7758, 0.7872], ["Hf", 0.8874, 0.621, 0.7579], ["O", 0.9873, 0.9494, 0.8965], ["O", 0.8531, 0.9867, 0.7251], ["O", 0.3472, 0.1628, 0.9602], ["Hf", 0.7593, 0.1142, 0.8231], ["O", 0.9877, 0.9975, 0.667], ["Ti", 0.4583, 0.8511, 0.6918], ["O", 0.7996, 0.4336, 0.9081], ["O", 0.1849, 0.5956, 0.9088], ["O", 0.2115, 0.0184, 0.7263], ["Ti", 0.4859, 0.4991, 0.7695], ["Ti", 0.8258, 0.9944, 0.6835], ["O", 0.3533, 0.4826, 0.913], ["Hf", 0.3421, 0.3214, 0.8883], ["O", 0.3261, 0.7047, 0.6682], ["Ti", 0.16, 0.0323, 0.6875], ["O", 0.6712, 0.6642, 0.9123], ["O", 0.3213, 0.5385, 0.7885], ["Hf", 0.2363, 0.8791, 0.7534], ["Hf", 0.2679, 0.1237, 0.8138], ["O", 0.3156, 0.8426, 0.7134], ["O", 0.316, 0.773, 0.8213], ["Hf", 0.6807, 0.4995, 0.9328], ["Ti", 0.8328, 0.3215, 0.938], ["O", 0.0877, 0.9865, 0.8358], ["Hf", 0.1481, 0.5036, 0.7624], ["Ti", 0.3401, 0.449, 0.8237], ["O", 0.6787, 0.347, 0.9599], ["Ti", 0.1462, 0.4078, 0.9223], ["O", 0.1108, 0.0892, 0.7823], ["Ti", 0.6857, 0.5292, 0.688], ["O", 0.6121, 0.1049, 0.8563], ["O", 0.1191, 0.3043, 0.7528], ["O", 0.8293, 0.0033, 0.7899], ["O", 0.3041, 0.1418, 0.6665], ["O", 0.7907, 0.9951, 0.914], ["O", 0.14, 0.2566, 0.8975], ["O", 0.5213, 0.0041, 0.6691], ["O", 0.331, 0.0189, 0.8433], ["O", 0.1573, 0.3535, 0.9582], ["Hf", 0.4252, 0.1181, 0.9274], ["O", 0.6846, 0.8478, 0.6658], ["O", 0.0984, 0.7396, 0.8679], ["O", 0.5228, 0.3308, 0.9065], ["O", 0.9687, 0.4518, 0.9594], ["O", 0.4869, 0.9981, 0.9585], ["O", 0.5581, 0.7022, 0.7672], ["O", 0.6532, 0.5125, 0.7772], ["O", 0.1488, 0.1896, 0.7083], ["O", 0.0259, 0.551, 0.669], ["O", 0.1771, 0.7779, 0.9601], ["O", 0.5789, 0.9226, 0.8174], ["O", 0.5322, 0.4889, 0.6673], ["O", 0.7881, 0.4818, 0.7223], ["Hf", 0.6913, 0.3052, 0.8729], ["Ti", 0.1143, 0.3473, 0.7039], ["O", 0.8226, 0.1416, 0.6677], ["O", 0.633, 0.1515, 0.9137], ["O", 0.0668, 0.8147, 0.7808], ["O", 0.5221, 0.5577, 0.8211], ["O", 0.7222, 0.1464, 0.7462], ["Ti", 0.1425, 0.6924, 0.6926], ["Hf", 0.9016, 0.1527, 0.7561], ["Hf", 0.2075, 0.6464, 0.857], ["O", 0.349, 0.0908, 0.7755], ["O", 0.3471, 0.3221, 0.7903], ["O", 0.8431, 0.3305, 0.8458], ["O", 0.9788, 0.9776, 0.9604], ["O", 0.4994, 0.8329, 0.9196], ["O", 0.5583, 0.2267, 0.731], ["Hf", 0.7403, 0.2908, 0.71], ["O", 0.4549, 0.9423, 0.7653], ["O", 0.9464, 0.2853, 0.911], ["O", 0.8228, 0.6553, 0.6668], ["O", 0.1826, 0.5306, 0.7184], ["Ti", 0.2819, 0.7651, 0.9318], ["Ti", 0.6372, 0.0027, 0.9337], ["Ti", 0.9491, 0.1125, 0.8914], ["O", 0.35, 0.6649, 0.9598], ["O", 0.2533, 0.7079, 0.7655], ["O", 0.9316, 0.2844, 0.7153], ["O", 0.9584, 0.4782, 0.7657]]}, "definitions": "The barrier for holes is the channel's valence edge less the insulator's, and that for electrons is the insulator's conduction edge less the channel's. By our own rule, the glass's valence edge passes over one filled level for every 20 anions, which in oxides usually puts it 0.2 to 0.7 eV under the highest, and with nitrogen can put it further. Its conduction edge passes over up to as many empty levels that are spread over fewer than ten atoms.", "run_times": ["r²SCAN and HSE06 on the channel's crystal (4 atoms): 11 s on 16 vCPUs (Intel Xeon).", "melt, quench and vibrations of the glass with PET-MAD, 6 runs (102 atoms): 2,140 to 2,190 s each on 4 vCPUs (AMD EPYC).", "r²SCAN relaxation of the glass in the DFT code, 6 runs (102 atoms): 198 to 529 s each on 16 vCPUs (AMD EPYC, Intel Xeon).", "levels of the glass in the DFT code, once with HSE06 and twice with dielectric-dependent PBE0, 6 runs (102 atoms): 435 to 1,007 s each on 16 vCPUs (AMD EPYC, Intel Xeon).", "melt and quench of the insulator on the channel with PET-MAD, 10 runs (285 atoms): 723 to 2,767 s each on 16 vCPUs (AMD EPYC, Intel Xeon).", "r²SCAN relaxation of the stack in the DFT code, 10 runs (375 atoms): 566 to 1,362 s each on 16 vCPUs (AMD EPYC, Intel Xeon)."]}